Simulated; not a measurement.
{"subject": "Diffusion of B along the coincidence interface of Mo(110) with two sheets of graphene", "series": ["Solutes and the host's own atoms diffusing along the coincidence interface of Mo(110) with two sheets of graphene, in which the moving element changes", "Diffusion of B along interfaces of Mo (bcc), in which the liner or cap changes"], "method": "Plane-wave PAW r²SCAN+rVV10, at a cutoff of 450 eV, with no spin–orbit coupling, zero-point energy, tunnelling or entropy. The periodic cell has 184 sites and one defect, 10.4 Å from its images. Its size is fixed, as are the atoms at its second interface, 13.3 Å away through the Mo and 5.9 Å on the other side. The sheets were kept from sliding as a whole. The perfect crystal's cell has 128 sites, and meshes that are about as dense. A learned potential proposed the defect's forms and the hops between them, some of several atoms at once, from 4.5 Å into the Mo, where heights are negative, to 1.0 Å beyond the interface. The guest wasn't tried on the sites of the C or inside that, where it may lie lower. An optimiser of ours then relaxed on r²SCAN+rVV10's forces the forms that might be lowest, and the forms and saddles of the lowest routes, aiming at 0.03 eV/Å, on 4 k-points and with a Gaussian smearing of 0.25 eV. Those runs had no spin. For some lesser hop it found only a path that stays under the route's top, and no saddle. Hops in which atoms pass from site to site in a ring round the cell were left out. Each relaxed hop was traced from end to end, in steps that move no atom by more than about 1 Å, so a short one may have no points but its ends and its top. No frequencies were calculated. Each energy is a single point on 28 k-points, with a search for lower electronic states, extrapolated from a smearing of 0.15 eV. There the program solves a few k-points and interpolates to the rest, and the search's trials take a coarser mesh. The other methods are such single points on r²SCAN+rVV10's deciding structures, on 28 k-points, scaled to their own volume of Mo: rev-vdW-DF2 (390 eV, lengths × 1.0015) and RPBE+D4 (390 eV, lengths × 0.9959). Lengths, charges and moments are r²SCAN+rVV10's. A route is a chain of hops that carries B on without end, at least partly along the named direction, and its migration barrier is its highest point over that defect's lowest form. Each activation energy counts from the lowest state in its own cell, so where the interface binds the mover it can have a higher one than the crystal and still carry more. An activation energy adds the cost of forming that defect from the lowest state of B in the same cell, with the host's atoms taken from or given to the perfect crystal. B was made to travel only as an interstitial.", "known_errors": "In random cases without a gap, a second search, twice as hard and on another potential, changed the easiest direction's value by 0.03 eV on average (2% of the mean value), and by over 0.1 eV in 4 of 32, and the other direction's by 0.02 eV on average (1% of the mean value), and by over 0.1 eV in 3 of 32. In tests, mostly of metals' grain boundaries, a new search in a cell of about twice the area changed the easiest direction's value by 0.15 eV on average (8% of the mean value), and by over 0.1 eV in 7 of 12, and the other direction's by 0.13 eV on average (6% of the mean value), and by over 0.1 eV in 3 of 11. One ordered boundary or interface at 0 K isn't a real one, which is more disordered and has many routes.", "lab_check": "This sort missed its lab check, of activation energies along wires' interfaces. Differences between liners or caps were off by 0.39 eV, or 128% of their measured size. Real liners and caps are often amorphous, and ours are crystals.", "clean_interface": {"method": "r²SCAN+rVV10", "surface_cells_of_wire_and_partner": [16, 22], "angle_between_their_shortest_lattice_vectors_deg": 6.2, "wire_strain_percent": 0, "partner_principal_strains_percent": [-0.1, -2.6], "wire_thickness_A": 13.3, "partner_thickness_A": 5.9, "wire_atoms_in_a_full_layer": 16, "wire_atoms_added_at_the_interface": 0, "wires_outer_layers": [{"atoms": 16, "spacing_from_the_partners_first_layer_A": 2.43}], "pairs_across_the_interface": {"Mo-C": {"shortest_A": 2.25, "within_2.76_A": {"pairs_per_nm2": 33.1, "mean_A": 2.51}}}, "work_of_separation_J_m2": 0.99, "work_of_parting_one_layer_within_the_wire_J_m2": 6.68, "found_by": "learned potentials' searches over translations and the number of the wire's atoms, with the lowest forms relaxed in r²SCAN+rVV10. The orientation and termination were chosen, and the interface was kept sharp."}, "doubts": ["Some of these results are doubtful; see the notes after them."], "in_the_perfect_crystal": [{"defect": "B on a site", "searched": {"PET-MAD": {"starts": 5, "forms": 1}, "r²SCAN+rVV10": {"forms": 1}}, "forms": [{"form": "A", "B": {"neighbours_A": {"Mo": [2.49, 2.51, 2.51, 2.53, 2.73, 2.89, 2.92, 2.92, 2.95, 3.09, 3.09, 3.14, 3.15]}, "next_atom_beyond_those_A": 3.47, "Voronoi_volume_A3": 14.9, "from_the_nearest_Mo_site_A": 0.36, "Bader_charge_e": -0.76}, "over_the_lowest_form_eV": {"r²SCAN+rVV10": 0.0}}], "lowest_form_over_the_lowest_state_of_B_here_eV": {"r²SCAN+rVV10": 0.32, "rev-vdW-DF2": 0.28, "RPBE+D4": 0.39}}, {"defect": "B as an interstitial", "searched": {"PET-MAD": {"starts": 18, "forms": 2, "paths": 10}, "r²SCAN+rVV10": {"forms": 1, "paths": 1}}, "forms": [{"form": "A", "B": {"neighbours_A": {"Mo": [1.98, 1.98, 2.2, 2.2, 2.2, 2.2]}, "next_atom_beyond_those_A": 3.52, "Voronoi_volume_A3": 9.6, "Bader_charge_e": -1.08}, "over_the_lowest_form_eV": {"r²SCAN+rVV10": 0.0}}], "lowest_form_over_the_lowest_state_of_B_here_eV": {"r²SCAN+rVV10": 0.0, "rev-vdW-DF2": 0.0, "RPBE+D4": 0.0}, "main_hops": [{"hop": 1, "between_forms": ["A", "A"], "atoms_that_move_A": [["B", 1.57]], "B_at_the_top": {"neighbours_A": {"Mo": [2.04, 2.04, 2.04, 2.04]}, "next_atom_beyond_those_A": 2.76, "Voronoi_volume_A3": 10.5, "Bader_charge_e": -0.87}, "top_over_its_two_ends_eV": {"r²SCAN+rVV10": [1.29, 1.29]}, "top_over_the_lowest_form_eV": {"r²SCAN+rVV10": 1.29}}], "lowest_route_in_any_direction": {"hops_in_a_repeat": 2, "repeat_A": 3.14, "highest_hop": 1, "migration_barrier_eV": {"r²SCAN+rVV10": 1.29, "rev-vdW-DF2": 1.19, "RPBE+D4": 1.25}}}], "at_the_interface": [{"defect": "B on a site", "searched": {"PET-MAD": {"starts": 48, "forms": 32}, "r²SCAN+rVV10": {"forms": 5}}, "forms": [{"form": "A", "B": {"height_A": -1.74, "neighbours_A": {"Mo": [2.28, 2.3, 2.3, 2.31, 2.4]}, "next_atom_beyond_those_A": 3.14, "Voronoi_volume_A3": 15.2, "from_the_nearest_Mo_site_A": 0.72, "Bader_charge_e": -0.84}, "over_the_lowest_form_eV": {"r²SCAN+rVV10": 0.0}}, {"form": "B", "B": {"height_A": -1.72, "neighbours_A": {"Mo": [2.3, 2.3, 2.33, 2.33, 2.41]}, "next_atom_beyond_those_A": 3.15, "Voronoi_volume_A3": 15.2, "from_the_nearest_Mo_site_A": 0.71, "Bader_charge_e": -0.84}, "over_the_lowest_form_eV": {"r²SCAN+rVV10": 0.02}}, {"form": "C", "B": {"height_A": -1.75, "neighbours_A": {"Mo": [2.28, 2.32, 2.32, 2.32, 2.41]}, "next_atom_beyond_those_A": 3.14, "Voronoi_volume_A3": 14.8, "from_the_nearest_Mo_site_A": 0.77, "Bader_charge_e": -0.84}, "over_the_lowest_form_eV": {"r²SCAN+rVV10": 0.07}}], "lowest_form_over_the_lowest_state_of_B_here_eV": {"r²SCAN+rVV10": 0.63, "rev-vdW-DF2": 0.69, "RPBE+D4": 0.71}}, {"defect": "B as an interstitial", "searched": {"PET-MAD": {"starts": 224, "forms": 76, "paths": 385}, "r²SCAN+rVV10": {"forms": 11, "paths": 7, "further_tops_looked_at": 31}}, "forms": [{"form": "A", "B": {"height_A": -2.02, "neighbours_A": {"Mo": [2.06, 2.11, 2.17, 2.19, 2.21, 2.22]}, "next_atom_beyond_those_A": 3.38, "Voronoi_volume_A3": 10.3, "Bader_charge_e": -1.05}, "atoms_between_sites": ["B", "Mo"], "host_atoms_well_off_their_sites": 1, "over_the_lowest_form_eV": {"r²SCAN+rVV10": 0.0}}, {"form": "B", "B": {"height_A": -2.02, "neighbours_A": {"Mo": [2.06, 2.1, 2.18, 2.19, 2.22, 2.22]}, "next_atom_beyond_those_A": 3.38, "Voronoi_volume_A3": 10.3, "Bader_charge_e": -1.05}, "atoms_between_sites": ["B", "Mo"], "host_atoms_well_off_their_sites": 1, "over_the_lowest_form_eV": {"r²SCAN+rVV10": 0.12}}, {"form": "C", "B": {"height_A": -2.07, "neighbours_A": {"Mo": [2.02, 2.08, 2.17, 2.18, 2.21, 2.24]}, "next_atom_beyond_those_A": 3.41, "Voronoi_volume_A3": 10.0, "Bader_charge_e": -1.07}, "over_the_lowest_form_eV": {"r²SCAN+rVV10": 0.8}}, {"form": "D", "B": {"height_A": -2.09, "neighbours_A": {"Mo": [2.01, 2.08, 2.17, 2.18, 2.2, 2.2]}, "next_atom_beyond_those_A": 3.39, "Voronoi_volume_A3": 9.9, "Bader_charge_e": -1.05}, "atoms_between_sites": ["B", "Mo"], "over_the_lowest_form_eV": {"r²SCAN+rVV10": 0.94}}, {"form": "E", "B": {"height_A": -1.24, "neighbours_A": {"Mo": [2.04, 2.1, 2.15, 2.17, 2.17]}, "next_atom_beyond_those_A": 2.9, "Voronoi_volume_A3": 11.2, "Bader_charge_e": -0.85}, "atoms_between_sites": ["B", "Mo"], "host_atoms_well_off_their_sites": 1, "over_the_lowest_form_eV": {"r²SCAN+rVV10": 1.29}}, {"form": "F", "B": {"height_A": -1.02, "neighbours_A": {"Mo": [2.01, 2.01, 2.18, 2.19, 2.28]}, "next_atom_beyond_those_A": 2.78, "Voronoi_volume_A3": 10.7, "Bader_charge_e": -0.87}, "over_the_lowest_form_eV": {"r²SCAN+rVV10": 1.4}}], "lowest_form_over_the_lowest_state_of_B_here_eV": {"r²SCAN+rVV10": 0.0, "rev-vdW-DF2": 0.0, "RPBE+D4": 0.0}, "main_hops": [{"hop": 1, "between_forms": ["B", "C"], "atoms_that_move_A": [["B", 1.65], ["Mo", 1.03]], "B_at_the_top": {"height_A": -1.88, "neighbours_A": {"Mo": [2.06, 2.12, 2.19, 2.2, 2.35]}, "next_atom_beyond_those_A": 2.77, "Voronoi_volume_A3": 11.3, "Bader_charge_e": -0.9}, "top_over_its_two_ends_eV": {"r²SCAN+rVV10": [1.13, 0.45]}, "top_over_the_lowest_form_eV": {"r²SCAN+rVV10": 1.25}}, {"hop": 2, "between_forms": ["F", "A"], "atoms_that_move_A": [["B", 2.02], ["Mo", 1.01]], "B_at_the_top": {"height_A": -1.02, "neighbours_A": {"Mo": [2.01, 2.01, 2.18, 2.19, 2.28]}, "next_atom_beyond_those_A": 2.78, "Voronoi_volume_A3": 10.7, "Bader_charge_e": -0.87}, "top": "Its higher end, as no barrier was found between the two.", "top_over_its_two_ends_eV": {"r²SCAN+rVV10": [0.0, 1.4]}, "top_over_the_lowest_form_eV": {"r²SCAN+rVV10": 1.4}}, {"hop": 3, "between_forms": ["E", "C"], "atoms_that_move_A": [["B", 1.86]], "B_at_the_top": {"height_A": -1.61, "neighbours_A": {"Mo": [2.03, 2.07, 2.25, 2.27, 2.34]}, "next_atom_beyond_those_A": 2.95, "Voronoi_volume_A3": 11.8, "Bader_charge_e": -0.81}, "top_over_its_two_ends_eV": {"r²SCAN+rVV10": [0.16, 0.65]}, "top_over_the_lowest_form_eV": {"r²SCAN+rVV10": 1.45}}, {"hop": 4, "between_forms": ["D", "F"], "atoms_that_move_A": [["B", 2.21]], "B_at_the_top": {"height_A": -1.49, "neighbours_A": {"Mo": [2.04, 2.14, 2.2, 2.3, 2.32]}, "next_atom_beyond_those_A": 3.0, "Voronoi_volume_A3": 12.3, "Bader_charge_e": -0.82}, "top_over_its_two_ends_eV": {"r²SCAN+rVV10": [0.89, 0.43]}, "top_over_the_lowest_form_eV": {"r²SCAN+rVV10": 1.83}}], "lowest_route_along_[-111]": {"hops_in_a_repeat": 8, "repeat_A": {"[-111]": 1.82, "[1-12]": 10.27}, "highest_hop": 4, "migration_barrier_eV": {"r²SCAN+rVV10": 1.83, "rev-vdW-DF2": 1.78}}, "lowest_route_along_[1-12]": {"hops_in_a_repeat": 8, "repeat_A": {"[-111]": 1.82, "[1-12]": 10.27}, "highest_hop": 4, "migration_barrier_eV": {"r²SCAN+rVV10": 1.83, "rev-vdW-DF2": 1.78}}}], "result": {"in the perfect crystal": {"carried_in_r²SCAN+rVV10_by": "B as an interstitial", "activation_energy_eV": {"r²SCAN+rVV10": 1.29, "rev-vdW-DF2": 1.19, "RPBE+D4": 1.25}}, "along [-111]": {"carried_in_r²SCAN+rVV10_by": "B as an interstitial", "activation_energy_eV": {"r²SCAN+rVV10": 1.83, "rev-vdW-DF2": 1.78}}, "along [1-12]": {"carried_in_r²SCAN+rVV10_by": "B as an interstitial", "activation_energy_eV": {"r²SCAN+rVV10": 1.83, "rev-vdW-DF2": 1.78}}, "segregation_energy_eV_negative_if_bound": {"r²SCAN+rVV10": -2.14, "rev-vdW-DF2": -2.02, "RPBE+D4": -1.6}, "easiest_top_over_the_lowest_state_in_the_perfect_crystal_eV": {"r²SCAN+rVV10": -0.31, "rev-vdW-DF2": -0.25}, "easiest_direction_less_the_perfect_crystal_eV": {"r²SCAN+rVV10": 0.54, "rev-vdW-DF2": 0.59}, "agreement": "The methods agree on the sign. In r²SCAN+rVV10 and rev-vdW-DF2 the activation energy is higher along the interface. They span 0.05 eV, or 8% of the largest.", "with_the_segregation_energy_counted": {"about": "That difference plus the segregation energy is the change in the activation energy of the flux of B, while it's dilute and in equilibrium with the perfect crystal. A strongly bound one soon fills its sites, and then gains less.", "easiest_direction_less_the_perfect_crystal_eV": {"r²SCAN+rVV10": -1.61, "rev-vdW-DF2": -1.43}, "agreement": "The methods agree on the sign. In r²SCAN+rVV10 and rev-vdW-DF2 that flux has a lower activation energy along the interface. They span 0.18 eV, or 11% of the largest."}, "log10_rates": {"about": "The common logarithm of (kT/h) exp(−E/kT), per second, with that activation energy as E. The prefactor is assumed, and entropies and correlation are left out, so it may be off by a few powers of ten.", "at_100_C": {"easiest direction": {"r²SCAN+rVV10": -11.8, "rev-vdW-DF2": -11.2, "spread": 0.6}, "perfect crystal": {"r²SCAN+rVV10": -4.5, "rev-vdW-DF2": -3.2, "RPBE+D4": -4.0, "spread": 1.3}}, "at_400_C": {"easiest direction": {"r²SCAN+rVV10": -0.6, "rev-vdW-DF2": -0.2, "spread": 0.4}, "perfect crystal": {"r²SCAN+rVV10": 3.5, "rev-vdW-DF2": 4.2, "RPBE+D4": 3.8, "spread": 0.7}}}}, "structures": {"of": "B as an interstitial, at the interface, relaxed in r²SCAN+rVV10", "cell_A": [[1.8149, 10.2666, 0.0], [-9.9819, 5.1333, 0.0], [1.5356, -0.8638, 19.158]], "interface_at_z_A": 9.58, "symbols": "Mo Mo Mo Mo Mo Mo Mo Mo Mo Mo Mo Mo Mo Mo Mo Mo C C C C C C C C C C C C C C C C C C C C C C C C C C C C C C C C C C C C C C C C C C C C Mo Mo Mo Mo Mo Mo Mo Mo Mo Mo Mo Mo Mo Mo Mo Mo Mo Mo Mo Mo Mo Mo Mo Mo Mo Mo Mo Mo Mo Mo Mo Mo Mo Mo Mo Mo Mo Mo Mo Mo Mo Mo Mo Mo Mo Mo Mo Mo Mo Mo Mo Mo Mo Mo Mo Mo Mo Mo Mo Mo Mo Mo Mo Mo Mo Mo Mo Mo Mo Mo Mo Mo Mo Mo Mo Mo Mo Mo Mo Mo C C C C C C C C C C C C C C C C C C C C C C C C C C C C C C C C C C C C C C C C C C C C B", "lowest_form_A": [[-5.23, 4.49, 16.46], [-6.16, 7.08, 16.45], [-1.6, 1.9, 16.57], [-2.49, 4.47, 16.54], [-3.43, 7.04, 16.46], [-4.33, 9.64, 16.54], [-5.24, 12.2, 16.53], [-7.96, 4.52, 16.47], [1.08, 1.96, 16.54], [0.21, 4.52, 16.55], [-0.71, 7.07, 16.53], [-1.64, 9.65, 16.5], [-2.53, 12.22, 16.48], [-7.04, 9.61, 16.46], [2.04, 7.05, 16.48], [1.11, 9.61, 16.55], [-6.44, 11.73, 13.68], [-5.47, 10.73, 13.52], [-4.09, 11.02, 13.56], [-3.12, 10.02, 13.72], [-1.77, 10.31, 14.09], [-0.78, 9.33, 14.22], [0.62, 9.62, 14.3], [1.61, 8.63, 14.22], [-5.86, 9.4, 13.68], [-4.89, 8.4, 13.66], [-3.52, 8.69, 13.7], [-2.56, 7.7, 13.98], [-1.18, 7.99, 14.18], [-0.19, 7.0, 14.26], [1.21, 7.29, 14.19], [2.19, 6.3, 14.02], [-7.6, 7.77, 14.23], [-6.64, 6.76, 14.11], [-5.28, 7.09, 13.94], [-4.32, 6.07, 14.05], [-2.96, 6.37, 14.09], [-1.99, 5.36, 14.28], [-0.59, 5.66, 14.36], [0.4, 4.66, 14.29], [1.79, 4.97, 14.17], [-7.2, 9.11, 14.05], [-7.05, 5.42, 14.1], [-6.09, 4.4, 14.0], [-4.73, 4.73, 14.13], [-3.77, 3.72, 14.28], [-2.39, 4.03, 14.28], [-1.4, 3.03, 14.4], [0.0, 3.32, 14.39], [1.0, 2.32, 14.28], [-4.66, 13.35, 13.74], [-3.7, 12.34, 13.77], [-4.17, 2.38, 14.13], [-1.37, 11.65, 14.26], [-1.8, 1.7, 14.33], [-0.8, 0.7, 14.41], [0.6, 0.99, 14.32], [-8.41, 5.11, 14.13], [-6.99, 14.05, 14.03], [-6.04, 13.06, 13.74], [-6.17, 3.21, 18.65], [-7.06, 5.78, 18.64], [-0.72, 10.9, 18.69], [-3.45, 3.21, 18.68], [-4.34, 5.79, 18.64], [-5.23, 8.35, 18.64], [-6.14, 10.93, 18.65], [2.92, 8.35, 18.68], [0.21, 0.64, 18.71], [-0.7, 3.21, 18.72], [-1.61, 5.78, 18.7], [-2.51, 8.34, 18.67], [-3.44, 10.9, 18.66], [2.04, 3.22, 18.67], [1.13, 5.79, 18.68], [0.2, 8.34, 18.68], [-6.78, 13.06, 1.73], [-9.5, 5.36, 1.74], [-3.14, 10.49, 1.74], [-4.06, 13.06, 1.74], [-6.79, 5.36, 1.72], [-7.69, 7.93, 1.72], [-8.6, 10.49, 1.75], [0.49, 7.92, 1.74], [-0.43, 10.49, 1.76], [-3.14, 2.79, 1.76], [-4.06, 5.37, 1.74], [-4.97, 7.93, 1.73], [-5.88, 10.49, 1.73], [-0.42, 2.79, 1.75], [-1.32, 5.35, 1.75], [-2.23, 7.92, 1.75], [-7.7, 11.77, 3.97], [1.38, 9.2, 3.97], [-4.05, 9.21, 3.95], [-4.96, 11.77, 3.96], [-7.69, 4.07, 3.96], [-8.61, 6.64, 3.98], [0.48, 4.07, 3.98], [-0.43, 6.63, 3.99], [-1.32, 9.2, 3.98], [-2.23, 11.78, 3.98], [-4.98, 4.07, 3.93], [-5.9, 6.66, 3.93], [-6.79, 9.2, 3.96], [-1.33, 1.51, 3.99], [-2.24, 4.07, 3.98], [-3.14, 6.65, 3.94], [1.38, 5.33, 6.21], [0.48, 7.9, 6.24], [-4.97, 7.94, 6.15], [-5.86, 10.49, 6.14], [-6.79, 13.05, 6.17], [0.48, 0.19, 6.2], [-0.43, 2.76, 6.26], [-1.35, 5.34, 6.26], [-2.24, 7.9, 6.22], [-3.11, 10.5, 6.18], [-4.04, 13.07, 6.18], [-6.82, 5.34, 6.19], [-7.7, 7.9, 6.19], [-0.4, 10.46, 6.22], [-3.14, 2.81, 6.24], [-4.18, 5.44, 6.03], [0.55, 4.03, 8.44], [-0.4, 6.58, 8.45], [-5.87, 6.62, 8.32], [-6.74, 9.18, 8.32], [-7.66, 11.72, 8.34], [1.36, 9.13, 8.4], [-1.28, 1.44, 8.32], [-2.06, 3.93, 9.27], [-3.14, 6.6, 8.41], [-4.06, 9.26, 8.31], [-4.94, 11.81, 8.29], [-7.72, 4.08, 8.35], [-8.59, 6.62, 8.43], [-1.35, 9.17, 8.39], [-2.18, 11.72, 8.39], [-4.91, 4.02, 8.38], [-7.08, 12.68, 10.59], [-7.47, 11.35, 10.6], [-4.69, 11.97, 10.52], [-5.09, 10.64, 10.42], [-2.31, 11.29, 10.74], [-2.71, 9.95, 10.55], [0.0, 10.58, 11.22], [-0.38, 9.26, 10.92], [-6.49, 10.34, 10.46], [-6.89, 9.01, 10.56], [-4.1, 9.63, 10.54], [-4.5, 8.31, 10.5], [-1.74, 8.94, 10.7], [-2.14, 7.6, 10.7], [0.58, 8.25, 10.87], [0.17, 6.91, 10.78], [-8.27, 8.69, 10.71], [1.31, 2.23, 10.91], [-5.89, 8.01, 10.46], [-6.3, 6.67, 10.58], [-3.52, 7.3, 10.67], [-3.92, 5.98, 10.78], [-1.19, 6.59, 10.86], [-1.59, 5.27, 11.13], [1.13, 5.9, 10.65], [0.74, 4.56, 10.81], [-7.69, 6.37, 10.73], [-8.1, 5.04, 10.77], [-5.3, 5.68, 10.62], [-5.71, 4.34, 10.64], [-2.97, 4.98, 11.12], [-3.37, 3.64, 11.13], [-0.61, 4.26, 11.14], [-1.0, 2.93, 11.35], [-7.11, 4.04, 10.6], [-5.69, 12.97, 10.49], [-4.73, 3.35, 10.76], [-3.3, 12.28, 10.6], [-2.4, 2.64, 11.28], [-0.97, 11.57, 11.12], [-0.03, 1.93, 11.28], [-0.43, 0.6, 11.29], [2.34, 9.88, 11.04], [1.94, 8.56, 10.86], [-2.99, 4.59, 7.56]], "top_of_the_easiest_route_A": [[-5.23, 4.49, 16.46], [-6.16, 7.08, 16.45], [-1.6, 1.9, 16.57], [-2.49, 4.47, 16.54], [-3.43, 7.04, 16.46], [-4.33, 9.64, 16.54], [-5.24, 12.2, 16.53], [-7.96, 4.52, 16.47], [1.08, 1.96, 16.54], [0.21, 4.52, 16.55], [-0.71, 7.07, 16.53], [-1.64, 9.65, 16.5], [-2.53, 12.22, 16.48], [-7.04, 9.61, 16.46], [2.04, 7.05, 16.48], [1.11, 9.61, 16.55], [-6.44, 11.73, 13.68], [-5.47, 10.73, 13.52], [-4.09, 11.02, 13.56], [-3.12, 10.02, 13.72], [-1.77, 10.31, 14.09], [-0.78, 9.33, 14.22], [0.62, 9.62, 14.3], [1.61, 8.63, 14.22], [-5.86, 9.4, 13.68], [-4.89, 8.4, 13.66], [-3.52, 8.69, 13.7], [-2.56, 7.7, 13.98], [-1.18, 7.99, 14.18], [-0.19, 7.0, 14.26], [1.21, 7.29, 14.19], [2.19, 6.3, 14.02], [-7.6, 7.77, 14.23], [-6.64, 6.76, 14.11], [-5.28, 7.09, 13.94], [-4.32, 6.07, 14.05], [-2.96, 6.37, 14.09], [-1.99, 5.36, 14.28], [-0.59, 5.66, 14.36], [0.4, 4.66, 14.29], [1.79, 4.97, 14.17], [-7.2, 9.11, 14.05], [-7.05, 5.42, 14.1], [-6.09, 4.4, 14.0], [-4.73, 4.73, 14.13], [-3.77, 3.72, 14.28], [-2.39, 4.03, 14.28], [-1.4, 3.03, 14.4], [0.0, 3.32, 14.39], [1.0, 2.32, 14.28], [-4.66, 13.35, 13.74], [-3.7, 12.34, 13.77], [-4.17, 2.38, 14.13], [-1.37, 11.65, 14.26], [-1.8, 1.7, 14.33], [-0.8, 0.7, 14.41], [0.6, 0.99, 14.32], [-8.41, 5.11, 14.13], [-6.99, 14.05, 14.03], [-6.04, 13.06, 13.74], [-6.18, 3.23, 18.64], [-7.07, 5.79, 18.64], [-0.74, 10.92, 18.68], [-3.47, 3.23, 18.67], [-4.35, 5.8, 18.63], [-5.24, 8.36, 18.64], [-6.16, 10.94, 18.65], [2.91, 8.37, 18.67], [0.2, 0.66, 18.7], [-0.72, 3.23, 18.71], [-1.63, 5.8, 18.7], [-2.53, 8.35, 18.67], [-3.45, 10.91, 18.66], [2.03, 3.24, 18.67], [1.12, 5.81, 18.67], [0.19, 8.36, 18.68], [-6.82, 13.09, 1.73], [-9.53, 5.38, 1.72], [-3.19, 10.52, 1.74], [-4.1, 13.09, 1.73], [-6.82, 5.4, 1.72], [-7.72, 7.96, 1.72], [-8.62, 10.53, 1.73], [0.45, 7.96, 1.74], [-0.46, 10.52, 1.74], [-3.19, 2.82, 1.72], [-4.1, 5.4, 1.72], [-5.0, 7.96, 1.72], [-5.91, 10.52, 1.73], [-0.45, 2.82, 1.72], [-1.36, 5.39, 1.73], [-2.27, 7.95, 1.74], [-7.74, 11.83, 3.96], [1.33, 9.24, 3.97], [-4.1, 9.25, 3.95], [-5.03, 11.83, 3.94], [-7.74, 4.12, 3.95], [-8.65, 6.69, 3.95], [0.44, 4.12, 3.94], [-0.47, 6.69, 3.96], [-1.38, 9.25, 3.96], [-2.3, 11.82, 3.94], [-5.02, 4.13, 3.94], [-5.93, 6.7, 3.94], [-6.84, 9.26, 3.96], [-1.38, 1.55, 3.93], [-2.29, 4.11, 3.92], [-3.2, 6.69, 3.94], [1.31, 5.43, 6.21], [0.41, 7.97, 6.29], [-5.02, 7.99, 6.17], [-5.95, 10.56, 6.16], [-6.86, 13.12, 6.18], [0.43, 0.29, 6.16], [-0.48, 2.84, 6.18], [-1.44, 5.36, 6.08], [-2.28, 7.99, 6.2], [-3.23, 10.58, 6.12], [-4.13, 13.14, 6.14], [-6.86, 5.43, 6.16], [-7.76, 7.99, 6.17], [-0.48, 10.58, 6.16], [-3.23, 2.86, 6.14], [-4.14, 5.44, 6.15], [0.38, 4.22, 8.32], [-0.43, 7.46, 9.32], [-5.96, 6.72, 8.31], [-6.86, 9.3, 8.34], [-7.74, 11.88, 8.42], [1.33, 9.37, 8.32], [-1.4, 1.59, 8.29], [-2.35, 4.08, 8.26], [-3.13, 6.7, 8.34], [-4.16, 9.32, 8.34], [-5.04, 11.88, 8.3], [-7.74, 4.18, 8.32], [-8.68, 6.77, 8.36], [-1.51, 9.43, 8.26], [-2.33, 11.9, 8.32], [-5.03, 4.16, 8.32], [-7.09, 12.68, 10.78], [-7.49, 11.35, 10.79], [-4.7, 11.98, 10.52], [-5.1, 10.64, 10.44], [-2.31, 11.28, 10.68], [-2.69, 9.92, 10.52], [-0.01, 10.59, 11.24], [-0.4, 9.26, 11.23], [-6.51, 10.35, 10.53], [-6.9, 9.02, 10.59], [-4.1, 9.63, 10.55], [-4.49, 8.3, 10.52], [-1.73, 8.93, 10.88], [-2.14, 7.6, 11.02], [0.59, 8.24, 11.31], [0.19, 6.9, 11.38], [-8.29, 8.72, 10.69], [1.3, 2.24, 10.76], [-5.9, 8.01, 10.46], [-6.3, 6.68, 10.55], [-3.5, 7.29, 10.74], [-3.91, 5.98, 10.78], [-1.2, 6.59, 11.35], [-1.61, 5.26, 11.33], [1.15, 5.9, 11.07], [0.73, 4.57, 11.0], [-7.7, 6.38, 10.61], [-8.11, 5.04, 10.67], [-5.29, 5.68, 10.55], [-5.71, 4.34, 10.58], [-2.96, 4.97, 11.08], [-3.36, 3.65, 10.99], [-0.63, 4.26, 11.24], [-1.02, 2.94, 11.24], [-7.12, 4.05, 10.57], [-5.71, 12.97, 10.53], [-4.72, 3.35, 10.67], [-3.3, 12.27, 10.56], [-2.4, 2.64, 11.16], [-0.98, 11.58, 11.03], [-0.06, 1.94, 11.07], [-0.45, 0.61, 11.17], [2.33, 9.87, 11.0], [1.95, 8.55, 11.07], [-0.98, 5.93, 8.09]]}, "notes_on_the_results": {"doubts": ["For B on a site, at the interface: in RPBE+D4, the program warns that its dispersion energy in the cell without the defect may not compare with other structures'.", "For B on a site, at the interface: in RPBE+D4, the program warns that its dispersion energy at its lowest form may not compare with other structures'.", "For B as an interstitial, at the interface: its lowest form also has Mo of the clean cell over 0.7 Å from any site, as when the guest pushes an atom aside or takes its place, or the other material flexes.", "For B as an interstitial, at the interface: in RPBE+D4, the program warns that its dispersion energy in the cell without the defect may not compare with other structures'.", "For B as an interstitial, at the interface: in RPBE+D4, the program warns that its dispersion energy at its lowest form may not compare with other structures'.", "For B as an interstitial, at the interface: in RPBE+D4, the point that the search took for its top along [-111] lies under its lowest form or another point of that route, so no barrier is given, nor any value that this route might decide.", "For B as an interstitial, at the interface: in RPBE+D4, the program warns that its dispersion energy at its highest point along [-111] may not compare with other structures'.", "For B as an interstitial, at the interface: in RPBE+D4, the point that the search took for its top along [1-12] lies under its lowest form or another point of that route, so no barrier is given, nor any value that this route might decide.", "For B as an interstitial, at the interface: in RPBE+D4, the program warns that its dispersion energy at its highest point along [1-12] may not compare with other structures'."]}, "run_times": ["r²SCAN+rVV10 stresses of the perfect crystal, for its lattice, in the DFT code (1 atoms): 11 s on 16 vCPUs (AMD EPYC).", "search for forms and paths on the learned potential PET-MAD, 16 runs (128 to 185 atoms): 2 to 2,083 s each on 8 vCPUs (AMD EPYC, Intel Xeon).", "search for forms and paths on the learned potential PET-MAD (185 atoms): 4,425 s on 16 vCPUs (AMD EPYC).", "force constants on the learned potential PET-MAD, from which DFT's optimiser starts, 10 runs (184 to 185 atoms): 72 to 431 s each on 8 vCPUs (AMD EPYC, Intel Xeon).", "r²SCAN+rVV10 relaxations of forms, paths and saddles in the DFT code, 14 runs (184 to 185 atoms): 12 to 190 s each on one H100.", "r²SCAN+rVV10 single point, with a search for lower electronic states, in the DFT code, 16 runs (128 to 185 atoms): 32 to 52 s each on one H100.", "rev-vdW-DF2 stresses of the perfect crystal, for its lattice, in the DFT code (1 atoms): 12 s on 16 vCPUs (AMD EPYC).", "rev-vdW-DF2 single point, with a search for lower electronic states, in the DFT code, 8 runs (128 to 185 atoms): 14 to 42 s each on one H100.", "RPBE+D4 stresses of the perfect crystal, for its lattice, in the DFT code (1 atoms): 9 s on 16 vCPUs (AMD EPYC).", "RPBE+D4 single point, with a search for lower electronic states, in the DFT code, 8 runs (128 to 185 atoms): 20 to 33 s each on one H100.", "r²SCAN+rVV10 relaxations of forms, paths and saddles in the DFT code, 3 runs (128 to 129 atoms): 386 to 720 s each on 8 vCPUs (AMD EPYC 9755).", "r²SCAN+rVV10 single point, with a search for lower electronic states, in the DFT code (128 atoms): 28 s on one H200.", "rev-vdW-DF2 single point, with a search for lower electronic states, in the DFT code (128 atoms): 14 s on one H200.", "RPBE+D4 single point, with a search for lower electronic states, in the DFT code (128 atoms): 29 s on one H200."]}